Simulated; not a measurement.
{"formula": "Ti2Nb3B6", "space_group": "Cmmm", "property": "Bader charges", "method": {"name": "r²SCAN, with Bader's analysis of the density", "program": "our DFT code", "known_error": "In our tests on over 100 crystals, our DFT code's and VASP's mean charges of an element differed by 0.01 e in the median, and by about 0.3 e at most, in perchlorates, where our DFT code's match a calculation with all the electrons."}, "notes": ["Sites are numbered by element in the order of the structure's list, and are given only where an element's atoms differ by 0.05 e or more.", "A Bader charge is not an oxidation state: in a salt it's usually smaller, and in an alloy it also counts how the atoms share the space.", "Our own script averages the atoms' charges, and gives any maximum of the density on a bond between two like atoms of a non-metal or metalloid to those atoms.", "Electrons between the atoms, as in an electride, count as an atom's unless the density has a maximum there."], "values": {"mean_charges_e": {"Ti": 1.37, "Nb": 1.12, "B": -1.02}, "charges_of_unlike_sites_e": {"Nb1": 1.44, "Nb2": 0.96, "B1": -1.11, "B2": -1.08, "B3": -0.86}, "mean_basin_volumes_Å3": {"Ti": 9.3, "Nb": 12.9, "B": 9.6}}, "structure": {"cell": {"a": 3.1, "b": 22.607, "c": 3.285}, "sites": [["Ti", "4i", 0, 0.3864, 0], ["Nb", "2a", 0, 0, 0], ["Nb", "4j", 0, 0.1932, 0.5], ["B", "4i", 0, 0.2721, 0], ["B", "4j", 0, 0.0819, 0.5], ["B", "4j", 0, 0.4597, 0.5]], "relaxed_in": "r²SCAN", "starting_structure": "a calculated one from the Open Quantum Materials Database"}, "ground_state": {"method": "r²SCAN", "program": "our DFT code", "energy_above_hull_meV_per_atom": 19, "magnetic_order": "none"}, "run_times": {"this_property": ["Our DFT code, r²SCAN single point with Bader charges (11 atoms, 960 k-points): 11 s on 16 vCPUs (AMD EPYC)."]}}